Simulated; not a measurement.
{"material": "amorphous Ta₄₀Al₃₁Hf₂₉ oxide", "nominal_atomic_percent": {"Al": 10.18, "Hf": 9.52, "O": 67.16, "Ta": 13.14}, "how_its_cells_were_made": "The learned potential PET-MAD-S 1.6 cooled 6 melts of about 103 atoms (starting temperature 4200 to 4500 K) at 93 to 99 K/ps, with its pressure corrected to DFT's, to 45% of their starting temperature, and then to 300 K in a few ps. VASP, in r²SCAN+rVV10 without spin, then relaxed each glass's atoms and volume at 0 K. Springs kept the hot anions from pairing. So fast a quench leaves more disorder than a real glass has, and the composition may really crystallise or unmix.", "cell": "Number 3 of 6. One cell's values scatter about the glass's.", "atoms_in_the_cell": {"Al": 11, "Hf": 10, "O": 69, "Ta": 13}, "structure": {"method": "A learned potential's quench, last relaxed in r²SCAN+rVV10 by our DFT code.", "cubic_cell_side_angstrom": 10.942, "positions_angstrom": {"Al": [[0.74, 0.54, 4.11], [4.41, 10.01, 7.45], [5.41, 4.61, 5.75], [4.68, 6.27, 10.55], [6.32, 2.2, 4.81], [7.33, 5.05, 3.19], [4.51, 7.73, 4.98], [3.29, 4.03, 3.17], [5.05, 1.34, 2.56], [2.7, 5.55, 5.72], [9.15, 3.52, 8.37]], "Hf": [[8.31, 0.08, 3.45], [7.6, 5.72, 10.7], [10.76, 4.48, 4.04], [6.09, 7.04, 7.51], [9.51, 0.11, 0.16], [1.99, 6.43, 1.33], [8.74, 3.11, 0.84], [4.21, 3.44, 0.37], [0.92, 2.7, 1.39], [6.19, 3.31, 8.44]], "O": [[7.68, 1.16, 5.3], [7.24, 8.95, 8.23], [3.52, 7.47, 0.36], [1.46, 9.87, 4.03], [2.49, 10.02, 0.21], [7.52, 7.77, 6.16], [10.08, 3.14, 5.29], [7.79, 10.04, 10.44], [1.9, 1.54, 4.89], [5.43, 6.34, 5.45], [7.97, 2.97, 7.15], [6.22, 5.03, 7.36], [7.58, 6.63, 8.95], [0.9, 6.26, 3.16], [10.39, 1.97, 0.13], [3.54, 5.17, 1.84], [3.97, 10.86, 2.5], [9.97, 5.05, 8.36], [5.24, 1.46, 0.64], [6.51, 1.39, 9.01], [7.28, 9.59, 2.31], [7.85, 1.34, 0.45], [2.51, 3.07, 7.06], [3.7, 4.35, 4.84], [4.7, 1.52, 4.43], [9.0, 10.81, 7.13], [10.0, 3.23, 2.43], [8.99, 5.47, 3.63], [2.02, 8.3, 2.33], [5.31, 9.49, 0.53], [8.6, 7.48, 0.16], [3.38, 0.36, 6.87], [10.18, 9.56, 10.01], [0.71, 7.91, 6.05], [7.34, 4.38, 1.57], [4.23, 3.09, 9.11], [7.09, 6.9, 3.25], [1.57, 3.59, 3.17], [9.69, 10.74, 2.04], [3.0, 9.14, 8.41], [8.07, 9.44, 4.68], [5.32, 2.85, 6.41], [6.05, 6.79, 0.76], [2.85, 7.11, 4.84], [6.53, 4.0, 4.41], [9.48, 6.22, 5.83], [10.17, 2.16, 7.94], [1.19, 0.79, 2.34], [10.12, 8.11, 3.87], [3.56, 5.47, 7.24], [5.93, 10.76, 6.68], [4.98, 10.33, 9.2], [1.14, 3.71, 9.41], [4.82, 8.39, 3.38], [9.52, 4.92, 0.06], [9.95, 7.71, 8.21], [1.34, 5.96, 8.37], [3.27, 5.14, 10.27], [0.98, 4.66, 0.82], [6.78, 1.41, 3.05], [7.94, 3.63, 9.7], [0.97, 5.24, 5.7], [0.78, 6.94, 10.76], [4.8, 8.51, 6.53], [4.42, 2.97, 2.39], [4.92, 7.43, 9.21], [5.74, 4.77, 10.25], [2.59, 2.43, 0.43], [10.05, 0.6, 4.66]], "Ta": [[7.51, 9.87, 6.55], [0.23, 5.3, 10.04], [6.25, 0.3, 10.45], [2.73, 4.27, 8.52], [3.76, 8.98, 10.03], [8.7, 8.44, 9.52], [10.88, 6.52, 7.12], [3.41, 1.86, 5.89], [1.07, 7.94, 4.17], [2.36, 10.21, 2.05], [8.54, 7.32, 4.55], [9.33, 1.72, 6.32], [6.0, 8.35, 1.95]]}}, "density": {"method": "The volume that VASP's r²SCAN+rVV10 gave after the learned potential's quench.", "known_error": "It was 4% from the measured density (root mean square) in 45 oxide glasses and dense films.", "g_per_cm3": 7.02}, "thermal_conductivity": {"method": "Calculated by the harmonic theory of Allen and Feldman, in r²SCAN+rVV10 without spin, by our plane-wave PAW DFT code. That relaxed the cell's atoms again at its volume, to 0.003 eV/Å, and found its force constants by perturbation theory, at 500 eV and Γ. They were interpolated to 4×4×4 wavevectors, with the long-ranged forces of the Born charges. A mode's diffusivity sums its couplings to the others by the heat flux, and we gave that sum's delta function a Gaussian's standard deviation of 1.2 meV, which is four spacings of the lower half of the modes. The modes have Bose–Einstein statistics, and the structure is frozen at every temperature. Anharmonicity, the long free paths of sound waves, any electrons' heat and a film's interfaces are left out.", "known_error": "It usually reads low, and it failed its check on films. For about 55 bulk oxide glasses at room temperature, it gave a median 0.8 of the measured value, and 0.65 to 1.1 for eight in ten. About a quarter of those were measured as diffusivities, which we multiplied by our own heat capacities. For 19 oxide and nitride films the median was 0.8 too, but that range was 0.5 to 1.6, and it predicted the changes between one laboratory's films no better than assuming none. In–Zn and In–Ga–Zn oxides read 0.45 to 0.75, and no oxide of Hf or Zr could be checked. Other temperatures are nearly unchecked, and the cold values can be much lower still, as Si₃N₄'s was at 100 K.", "at_300_k_w_per_m_k": 0.735, "along_x_y_and_z_at_300_k_w_per_m_k": [0.675, 0.766, 0.765], "by_temperature_w_per_m_k": {"100 K": 0.346, "150 K": 0.485, "200 K": 0.592, "250 K": 0.674, "300 K": 0.735, "400 K": 0.815, "500 K": 0.862, "600 K": 0.891}}, "dielectric_response": {"method": "Perturbation theory in r²SCAN+rVV10 by our DFT code, on a shifted 2×2×2 mesh, with the ions' part from the harmonic modes at Γ. One soft mode can dominate that part in a cell.", "known_error": "These weren't themselves checked against measurements. In 356 oxide cells both constants were a median 2% above those of a method in VASP, whose static constant erred by about 25% against measured oxides. That one was 1.6 to 1.8 times too high for five of nine films with much La or Zr, and only 0.4 to 0.6 of the four highest measured constants, those of Nb₂O₅, SrTa₂O₆, LaLuO₃ and a bismuth borate.", "electronic_dielectric_constant": 3.82, "static_dielectric_constant": 14.7, "mean_born_charges_e": {"Al": 3.0, "Hf": 4.97, "O": -2.25, "Ta": 5.57}}, "run_times": ["r²SCAN+rVV10 relaxation, perturbation theory with a field and Allen–Feldman sums in our DFT code (103 atoms): 644 s on 16 vCPUs (AMD EPYC)."]}